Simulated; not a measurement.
{"formula": "Na3CeNp2S6", "space_group": "C2/m", "property": "refractive index and optical absorption", "method": {"name": "r²SCAN by independent particles, moved to HSE06's gap, without excitons, local fields, phonons or spin–orbit coupling", "program": "dft", "known_error": "We have no test on magnets, and in our tests on 54 other crystals with direct gaps over 1.2 eV, it missed the refractive index measured below the gap by 3% on average."}, "notes": ["Spin–orbit coupling, which is left out, splits a partly filled f shell, and may change the gap and this spectrum markedly.", "The onsets share the error of HSE06's gap. We have no test on such magnets, and in our tests on four magnetic dioxides of actinides HSE06 missed the measured gap by 0.3 eV on average.", "The remaining notes are on the crystal's structure and ground state.", "r²SCAN leaves the 4f electron of trivalent Ce at the Fermi level, which can make an insulator a metal. A partly filled 4f shell has several states in r²SCAN, and a calculation can end in one that is up to 0.1 eV per atom above the lowest.", "A partly filled 5f shell has several states in r²SCAN, and a calculation can end in one that is up to 0.1 eV per atom above the lowest, with another gap and another ranking of the magnetic orders.", "The ground state's moments on neptunium are the spins alone, without the orbital moments that spin–orbit coupling brings. The real moments on neptunium, and their order, may be quite different, or they may vanish.", "r²SCAN puts the filled 5f levels of neptunium too high and the empty ones too low, so the real gap may be much wider than r²SCAN's.", "r²SCAN can choose the wrong magnetic order, or give one to a crystal that really has none."], "caution": "Some of these results are doubtful; see the notes after them.", "structure": {"cell": {"a": 7.149, "b": 12.387, "c": 7.019, "beta": 109.84}, "sites": [["Na", "2a", 0, 0, 0], ["Na", "4g", 0, 0.3337, 0], ["Ce", "2d", 0, 0.5, 0.5], ["Np", "4h", 0, 0.1669, 0.5], ["S", "4i", 0.2408, 0, 0.7332], ["S", "8j", 0.246, 0.3315, 0.7329]], "relaxed_in": "r²SCAN", "starting_structure": "a calculated one from the Alexandria database"}, "values": {"refractive_index_at_long_wavelengths": 2.33, "electronic_permittivity": 5.44, "refractive_index_at_589_nm": 2.64, "refractive_index_at_589_nm_by_polarisation": {"perpendicular to the ab plane": 2.22, "at 31° from b": 2.79, "at 31° from a": 2.86}, "birefringence_at_long_wavelengths": 0.323, "birefringence_at_589_nm": 0.634, "abbe_number": null, "onset_of_direct_absorption_at_1_per_μm_eV": 2.1, "onset_above_band_gap_eV": 0.18, "onset_of_direct_absorption_at_10_per_μm_eV": 2.58, "direct_absorption_at_589_nm_per_μm": 1.1, "efficiency_of_an_ideal_solar_cell_0.5_μm_thick_by_direct_absorption_percent": 18.8}, "ground_state": {"method": "r²SCAN", "program": "dft", "energy_above_hull_meV_per_atom": 0, "magnetic_order": "antiferromagnetic"}, "notes_on_the_results": {"notes": ["Every transition is moved up by 1.12 eV, which makes the least direct gap 1.92 eV, as in HSE06. That is also its band gap, to within 0.02 eV.", "The transition across r²SCAN's least direct gap is forbidden or nearly so: its Kane energy 2|p|²/m is under 0.01 eV. The first transition at that point whose mean Kane energy is 1 eV or more lies 2.75 eV higher.", "Some polarisation reaches 1 per μm at 2.02 eV, and at 2.68 eV all of them do, a spread of 0.66 eV. The first polarisation lies at 32° from b and the last perpendicular to the ab plane, 87° apart. In between, the strongest absorption falls back to 1.0 per μm, at 2.22 eV.", "Up to 9 eV, the mean ε₂, smoothed by 0.1 eV, has peaks of 4.4 at 2.8 eV, 5.8 at 5.9 eV and 8.2 at 8.5 eV.", "Light of 589 nm lies above the direct gap, so the index there is the real part of a complex one, which we haven't tested and which can change fast with the wavelength. The mean index rises by 0.4020 from 656 to 486 nm, for an Abbe number of 4.1, which doesn't count, since the crystal absorbs at or near those wavelengths.", "Sunlight (AM1.5G) offers 16.6 mA/cm² above the band gap of 1.91 eV, of which a film 500 nm thick on a mirror, with no reflection at its front, absorbs 12.7. With only the radiative loss of a perfect absorber with that gap, a film's efficiency would be 18.8%. That is as uncertain as the absorption near the edge.", "The shift exceeds the gap that it corrects, so the strength of the absorption near the edge is uncertain. Where that absorption is strong, the index is uncertain too, even at long wavelengths. In a magnet one shift for all transitions is crude, and those within an ion's own shell, which colour many such crystals, are missing. Its magnetic order, with its orbitals, has less symmetry than the given structure, and so adds to any difference between polarisations. Domains, or warmth, would average that part out. With Np, spin–orbit coupling could lower the edge by anything from almost nothing to about 1.2 eV, and no value from this spectrum is corrected for that. If p, d or f levels of Np form a band edge, spin–orbit coupling mixes them, which can brighten a weak or forbidden transition, though not one that parity forbids, and can shrink the spread between polarisations. r²SCAN misplaces the f levels of Ce and Np, so the transitions from or to them are unreliable."]}, "run_times": {"this_property": ["HSE06 single point with band energies, with its SCF unconverged, 2 runs (24 atoms, 12 k-points, bands at 7 k-points, spin-polarised): 2.5 to 4.1 min each on 16 vCPUs (Intel Xeon).", "PBEsol+U single point, with its SCF unconverged (24 atoms, 4 k-points, spin-polarised): 6.4 min on 4 vCPUs (Intel Xeon).", "PBEsol+U single point, 2 runs (24 atoms, 4 k-points, spin-polarised): 33 s to 5.3 min each on 4 vCPUs (Intel Xeon).", "PBEsol+U search for the lowest filling of the orbitals (24 atoms, 4 k-points, spin-polarised, light settings): 3.5 min on 4 vCPUs (AMD EPYC).", "HSE06 single point with band energies (24 atoms, 12 k-points, bands at 7 k-points, spin-polarised): 16 min on 16 vCPUs (AMD EPYC).", "r²SCAN single point with independent-particle optics, with its SCF unconverged, 4 runs (24 atoms, 90 k-points, spin-polarised): from 5.7 min (1 k-point for the optics, 108 empty bands) to 10 min (179 empty bands) on 16 vCPUs (Intel Xeon), summing to 32 min.", "r²SCAN single point with independent-particle optics (24 atoms, 90 k-points, 179 empty bands, k·p interpolation between the k-points, spin-polarised): 34 min on 32 vCPUs (AMD EPYC).", "r²SCAN single point with independent-particle optics (24 atoms, 90 k-points, 1 k-point for the optics, 108 empty bands, spin-polarised): 32 min on 16 vCPUs (Intel Xeon).", "Together these used 43 vCPU-hours."]}}